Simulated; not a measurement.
{"molecule": "HfCpBr2", "what": "How dibromo(cyclopentadienyl)hafnium ionises, takes up an electron and breaks into ions, in the gas", "formula": "C5H5Br2Hf", "ligands": {"Cp": "cyclopentadienyl"}, "about": "Each species is calculated as one molecule in vacuum, in its lowest form found. Molecules are chosen to fill series, and some have never been made.", "series": ["The ions of MCpBr2, in the gas", "The ions of HfBr2X, in the gas", "The ions of HfCpX2, in the gas", "The ions of HfCpₙBr2, in the gas", "The ions of HfCp₃₋ₙBrₙ, in the gas", "The ions of HfCpBrₙ, in the gas", "Ions by the loss of Cp from MCpBr2, in the gas", "Ions by the loss of X from HfBr2X, in the gas", "Ions by the loss of Cp from HfCpX2, in the gas", "Ions by the loss of Cp from HfCpBrₙ, in the gas", "Ions by the loss of Br from MCpBr2, in the gas", "Ions by the loss of Br from HfBr2X, in the gas", "Ions by the loss of X from HfCpX2, in the gas", "Ions by the loss of Br from HfCpₙBr2, in the gas", "Ions by the loss of Br from HfCp₃₋ₙBrₙ, in the gas", "Ions by the loss of Br from HfCpBrₙ, in the gas"], "method": {"program": "PySCF 2.15.1, with density fitting. Our own code converges most of its orbitals, by direct minimisation, moves the atoms, and does some of its sums in a faster order.", "structures": "Relaxed in ωB97X-D3(BJ) and def2-TZVP (def2-SVP on C and H past 12 atoms), with core potentials beyond Kr, and with diffuse s and p functions for an anion. Differences of its forces gave the harmonic vibrations. Hirshfeld's charges and spins rest on spherical, spin-restricted Hartree–Fock atoms in their ground configurations, with fractional fillings.", "search": "A neutral's shapes, conformers and spins were searched with the learned potential OrbMol-v2, and then with DFT. Each ion was relaxed in its likely spins, first in def2-SVP, from the neutral's structure, from forms that the potential proposed and, with up to 8 atoms, from stretched and bent ones. It's the lowest form that any start reached, even if its bonds changed. Other isomers weren't searched for, and may lie lower.", "energies": "Differences of single points on those structures, with all electrons and scalar relativity (X2C), in x2c-TZVPPall with diffuse s, p and d functions (on H, x2c-TZVPall with a diffuse s). Each electronic state is the lowest found in ωB97X-D3(BJ), and the other methods start from it. Open shells are unrestricted, and so is a singlet where that was found to lower it. The main method is ωB97M-V, whose VV10 term is added after convergence, and B2GP-PLYP is a double hybrid. Each species has the spin that is lowest in ωB97M-V, unless all three other functionals put another lower. PBE0, and r²SCAN more so, tend to spread a hole or an extra electron too widely, which makes such ions too stable. An anion counts only if it holds its electron, in ωB97M-V and at its own structure, since the energy of one that doesn't depends on the basis.", "CCSD(T)": "On BHandHLYP's determinant of the same state, in x2c-QZVPPall with diffuse s to f functions (on H, x2c-TZVPPall with diffuse s and p). The empty orbitals are cut to the natural ones with fillings over about 10⁻⁴, and MP2 adds the rest. The valence is correlated, with the outer core of groups 1 to 12 and the filled d shell of groups 13 and 14. It isn't extrapolated to a complete basis.", "shared_terms": "Every method's value includes the same spin–orbit shift, from two-component X2C with Boettger's screening, in a split-valence basis, with 30% exact and 70% non-collinear Slater exchange, whose spin part is scaled where a transition metal's spin would otherwise change. In tests that scaling itself lowered a state by up to 0.14 eV (2% of an ionisation energy), and which states had it isn't recorded. The shift can also miss much of a degenerate level's lowering, which matters most in small radicals of heavy metals. Adiabatic values and thresholds are for 0 K, with the same unscaled zero-point energies. Vertical ones have none. An affinity is positive where the anion lies below the neutral.", "neutrals_whose_search_was_refined_in_PBE0-D3(BJ)_in_dft": ["HfCpBr2", "HfBr2", "Cp"]}, "checks_against_measurements": ["On 24 measured vertical ionisation energies of transition metals' compounds (d⁰ and d¹⁰ halides and oxides, metallocenes and two carbonyls), ωB97M-V is off by a mean of 0.22 eV (2.3%), which passes the limit of 5% that was set beforehand, as do its trends. It had no case like this one, so this counts as unchecked.", "On 23 measured adiabatic ionisation energies of transition metals' compounds (small oxides, carbonyls, Cp compounds and three monofluorides), ωB97M-V is off by a mean of 0.22 eV (2.9%), which passes the limit of 5% that was set beforehand, as do its trends. It had no case like this one, so this counts as unchecked.", "On 36 measured adiabatic electron affinities of transition metals' compounds (mostly oxides and carbonyls, with only two halides), ωB97M-V is off by a mean of 0.20 eV (9.8%), which passes the limit of 12% that was set beforehand, as do its trends. It had no case like this one, so this counts as unchecked.", "On 14 measured vertical detachment energies (two thirds of them of metal halides' closed-shell anions), ωB97M-V is off by a mean of 0.13 eV (2.7%), but that is too few to judge. It gave no value for 1 more. Its mean signed error is -2.0%, and its largest is 0.22 eV. Its differences between related molecules are 17% off, and 5 of the 5 that are clearly not zero have the right sign. The other methods' mean errors are PBE0-D3(BJ) 11.1% on 14, r²SCAN-D4 15.0% on 14, B2GP-PLYP-D3(BJ) 5.4% on 14, CCSD(T) 1.2% on 14.", "On 16 measured thresholds of dissociative ionisation (of halomethanes, three hydrides and three carbonyls), ωB97M-V is off by a mean of 0.25 eV (2.1%), which passes the limit of 3% that was set beforehand, as do its trends. It had no case like this one, so this counts as unchecked.", "Vertical affinities and the other thresholds have no check of their own."], "check_of_the_search": "120 of these molecules, of up to 25 atoms, were drawn at random and calculated again from other starts, with twice the search. Of 63 main-group ones, 59 kept their ionisation energies and adiabatic affinity within 0.05 eV (about 0.5% of an ionisation energy), and in 1 a value changed by over 0.2 eV or only one search found the ion. Of 57 with a transition metal, 54 kept their ionisation energies and adiabatic affinity within 0.05 eV (about 0.5% of an ionisation energy), and in none a value changed by over 0.2 eV or only one search found the ion.", "check_in_a_second_code": "Psi4 1.11 repeated ωB97M-V's single points for 56 small molecules drawn at random, from its own first guess and with no search for the electronic state. Of 99 adiabatic ionisation energies and affinities, 88 agree within 0.02 eV (about 0.2% of an ionisation energy, or 1% of an affinity), and 9 differ by over 0.1 eV. In 8 of those Psi4's total energies are the higher, as they would be if it stopped in a higher state. The median difference is 0.3 meV. ", "doubts": ["Some of these results are doubtful; see the notes after them."], "ionisation": {"vertical_ionisation_energy": {"eV": {"ωB97M-V": 6.77, "PBE0-D3(BJ)": 6.76, "r²SCAN-D4": 6.84, "B2GP-PLYP-D3(BJ)": 6.7, "CCSD(T)": 6.76}, "agreement": "They agree on its sign, and span 0.14 eV (2% of ωB97M-V's).", "of_which_eV": {"spin–orbit": 0.01}}, "adiabatic_ionisation_energy": {"eV": {"ωB97M-V": 6.69, "PBE0-D3(BJ)": 6.67, "r²SCAN-D4": 6.75, "B2GP-PLYP-D3(BJ)": 6.64, "CCSD(T)": 6.71}, "agreement": "They agree on its sign, and span 0.11 eV (2% of ωB97M-V's).", "of_which_eV": {"zero-point": 0.01, "spin–orbit": 0.0}}, "the_ion's_relaxation_from_the_neutral's_structure_in_ωB97M-V_eV": -0.09, "the_orbital_that_is_emptied_in_ωB97M-V": {"percent_on": {"Hf 5d": 68, "Hf 6s": 20, "C 2p": 5, "beyond the free atoms' filled and partly filled shells": 6}, "rms_radius_Å": 1.6, "without_that_electron_it_is_a": "singlet"}}, "attachment": {"vertical_electron_affinity": {"eV": {"ωB97M-V": 0.68, "PBE0-D3(BJ)": 0.62, "r²SCAN-D4": 0.59, "B2GP-PLYP-D3(BJ)": 0.74, "CCSD(T)": 0.82}, "agreement": "They agree on its sign, and span 0.23 eV (34% of ωB97M-V's).", "of_which_eV": {"spin–orbit": 0.03}}, "adiabatic_electron_affinity": {"eV": {"ωB97M-V": 0.82, "PBE0-D3(BJ)": 0.77, "r²SCAN-D4": 0.75, "B2GP-PLYP-D3(BJ)": 0.86, "CCSD(T)": 0.94}, "agreement": "They agree on its sign, and span 0.19 eV (23% of ωB97M-V's).", "of_which_eV": {"zero-point": 0.07, "spin–orbit": 0.03}}, "anion's_vertical_detachment_energy": {"eV": {"ωB97M-V": 0.99, "PBE0-D3(BJ)": 0.92, "r²SCAN-D4": 0.89, "B2GP-PLYP-D3(BJ)": 1.02, "CCSD(T)": 1.09}, "agreement": "They agree on its sign, and span 0.20 eV (20% of ωB97M-V's).", "of_which_eV": {"spin–orbit": 0.02}}, "the_ion's_relaxation_from_the_neutral's_structure_in_ωB97M-V_eV": -0.07, "the_extra_electron's_orbital_in_the_relaxed_anion_in_ωB97M-V": {"percent_on": {"Hf 5d": 58, "Hf 6s": 19, "C 2p": 17, "beyond the free atoms' filled and partly filled shells": 5}, "rms_radius_Å": 2.0, "without_that_electron_it_is_a": "doublet"}}, "breaking": {"a_threshold_is": "The least energy that an electron has to bring, for two parts at rest in their lowest forms. An ion can appear later than that, since no barrier or rate of breaking is calculated, and attachment happens only at the molecule's resonances, which aren't calculated either. A negative threshold means that the step gives out energy. To break a bond into neutrals or an ion pair, an electron usually has to excite the molecule first, which can take several eV more than the energy given. Only the breaks that are listed were calculated, and another, such as one within a ligand or the loss of H2 or HX, may need less.", "breaks": [{"parts": [{"species": "HfBr2", "name": "hafnium dibromide", "spins": {"HfBr2": "singlet", "HfBr2⁺": "doublet", "HfBr2⁻": "doublet"}, "in_ωB97M-V_eV": {"adiabatic ionisation energy": 7.57, "adiabatic electron affinity": 1.35}}, {"species": "Cp", "name": "cyclopentadienyl radical", "spins": {"Cp": "doublet", "Cp⁺": "triplet", "Cp⁻": "singlet"}, "in_ωB97M-V_eV": {"adiabatic ionisation energy": 8.32, "adiabatic electron affinity": 1.78}}], "thresholds": [{"bond dissociation energy at 0 K": "HfCpBr2 → HfBr2 + Cp", "eV": {"ωB97M-V": 4.6, "PBE0-D3(BJ)": 4.73, "r²SCAN-D4": 4.72, "B2GP-PLYP-D3(BJ)": 4.84, "CCSD(T)": 4.7}, "agreement": "They agree on its sign, and span 0.24 eV (5% of ωB97M-V's).", "of_which_eV": {"zero-point": -0.18, "spin–orbit": -0.01}}, {"dissociative ionisation": "e⁻ + HfCpBr2 → HfBr2⁺ + Cp + 2 e⁻", "eV": {"ωB97M-V": 12.17, "PBE0-D3(BJ)": 12.02, "r²SCAN-D4": 11.95, "B2GP-PLYP-D3(BJ)": 12.16, "CCSD(T)": 12.2}, "agreement": "They agree on its sign, and span 0.25 eV (2% of ωB97M-V's).", "of_which_eV": {"zero-point": -0.17, "spin–orbit": 0.03}, "dissociation_energy_of_HfCpBr2⁺_into_these_in_ωB97M-V_eV": 5.48}, {"dissociative ionisation": "e⁻ + HfCpBr2 → HfBr2 + Cp⁺ + 2 e⁻", "eV": {"ωB97M-V": 12.92, "PBE0-D3(BJ)": 12.98, "r²SCAN-D4": 12.91, "B2GP-PLYP-D3(BJ)": 13.02, "CCSD(T)": 13.09}, "agreement": "They agree on its sign, and span 0.18 eV (1% of ωB97M-V's).", "of_which_eV": {"zero-point": -0.1, "spin–orbit": -0.01}, "dissociation_energy_of_HfCpBr2⁺_into_these_in_ωB97M-V_eV": 6.23}, {"dissociative attachment": "e⁻ + HfCpBr2 → HfBr2⁻ + Cp", "eV": {"ωB97M-V": 3.25, "PBE0-D3(BJ)": 3.38, "r²SCAN-D4": 3.42, "B2GP-PLYP-D3(BJ)": 3.41, "CCSD(T)": 3.25}, "agreement": "They agree on its sign, and span 0.17 eV (5% of ωB97M-V's).", "of_which_eV": {"zero-point": -0.18, "spin–orbit": -0.06}, "dissociation_energy_of_HfCpBr2⁻_into_these_in_ωB97M-V_eV": 4.07}, {"dissociative attachment": "e⁻ + HfCpBr2 → HfBr2 + Cp⁻", "eV": {"ωB97M-V": 2.82, "PBE0-D3(BJ)": 3.0, "r²SCAN-D4": 3.03, "B2GP-PLYP-D3(BJ)": 3.0, "CCSD(T)": 2.89}, "agreement": "They agree on its sign, and span 0.21 eV (7% of ωB97M-V's).", "of_which_eV": {"zero-point": -0.18, "spin–orbit": -0.01}, "dissociation_energy_of_HfCpBr2⁻_into_these_in_ωB97M-V_eV": 3.64}, {"ion pair": "e⁻ + HfCpBr2 → HfBr2⁺ + Cp⁻ + e⁻", "eV": {"ωB97M-V": 10.39, "PBE0-D3(BJ)": 10.29, "r²SCAN-D4": 10.27, "B2GP-PLYP-D3(BJ)": 10.33, "CCSD(T)": 10.39}, "agreement": "They agree on its sign, and span 0.12 eV (1% of ωB97M-V's).", "of_which_eV": {"zero-point": -0.17, "spin–orbit": 0.03}}]}, {"parts": [{"species": "HfCpBr", "name": "bromo(cyclopentadienyl)hafnium", "spins": {"HfCpBr": "singlet", "HfCpBr⁺": "doublet", "HfCpBr⁻": "doublet"}, "in_ωB97M-V_eV": {"adiabatic ionisation energy": 6.53, "adiabatic electron affinity": 0.66}}, {"species": "Br", "name": "bromine atom", "spins": {"Br": "doublet", "Br⁺": "triplet", "Br⁻": "singlet"}, "in_ωB97M-V_eV": {"adiabatic ionisation energy": 11.71, "adiabatic electron affinity": 3.23}}], "thresholds": [{"bond dissociation energy at 0 K": "HfCpBr2 → HfCpBr + Br", "eV": {"ωB97M-V": 4.44, "PBE0-D3(BJ)": 4.61, "r²SCAN-D4": 4.73, "B2GP-PLYP-D3(BJ)": 4.68, "CCSD(T)": 4.56}, "agreement": "They agree on its sign, and span 0.29 eV (7% of ωB97M-V's).", "of_which_eV": {"zero-point": -0.05, "spin–orbit": -0.22}}, {"dissociative ionisation": "e⁻ + HfCpBr2 → HfCpBr⁺ + Br + 2 e⁻", "eV": {"ωB97M-V": 10.97, "PBE0-D3(BJ)": 11.0, "r²SCAN-D4": 11.13, "B2GP-PLYP-D3(BJ)": 11.1, "CCSD(T)": 11.08}, "agreement": "They agree on its sign, and span 0.16 eV (1% of ωB97M-V's).", "of_which_eV": {"zero-point": -0.02, "spin–orbit": -0.16}, "dissociation_energy_of_HfCpBr2⁺_into_these_in_ωB97M-V_eV": 4.29}, {"dissociative ionisation": "e⁻ + HfCpBr2 → HfCpBr + Br⁺ + 2 e⁻", "eV": {"ωB97M-V": 16.15, "PBE0-D3(BJ)": 16.36, "r²SCAN-D4": 16.54, "B2GP-PLYP-D3(BJ)": 16.35, "CCSD(T)": 16.23}, "agreement": "They agree on its sign, and span 0.39 eV (2% of ωB97M-V's).", "of_which_eV": {"zero-point": -0.05, "spin–orbit": -0.27}, "dissociation_energy_of_HfCpBr2⁺_into_these_in_ωB97M-V_eV": 9.46}, {"dissociative attachment": "e⁻ + HfCpBr2 → HfCpBr⁻ + Br", "eV": {"ωB97M-V": 3.78, "PBE0-D3(BJ)": 3.94, "r²SCAN-D4": 4.0, "B2GP-PLYP-D3(BJ)": 3.92, "CCSD(T)": 3.72}, "agreement": "They agree on its sign, and span 0.28 eV (7% of ωB97M-V's).", "of_which_eV": {"zero-point": -0.09, "spin–orbit": -0.2}, "dissociation_energy_of_HfCpBr2⁻_into_these_in_ωB97M-V_eV": 4.61}, {"dissociative attachment": "e⁻ + HfCpBr2 → HfCpBr + Br⁻", "eV": {"ωB97M-V": 1.21, "PBE0-D3(BJ)": 1.35, "r²SCAN-D4": 1.4, "B2GP-PLYP-D3(BJ)": 1.45, "CCSD(T)": 1.3}, "agreement": "They agree on its sign, and span 0.24 eV (20% of ωB97M-V's).", "of_which_eV": {"zero-point": -0.05, "spin–orbit": -0.06}, "dissociation_energy_of_HfCpBr2⁻_into_these_in_ωB97M-V_eV": 2.03}, {"ion pair": "e⁻ + HfCpBr2 → HfCpBr⁺ + Br⁻ + e⁻", "eV": {"ωB97M-V": 7.74, "PBE0-D3(BJ)": 7.73, "r²SCAN-D4": 7.8, "B2GP-PLYP-D3(BJ)": 7.86, "CCSD(T)": 7.82}, "agreement": "They agree on its sign, and span 0.13 eV (2% of ωB97M-V's).", "of_which_eV": {"zero-point": -0.02, "spin–orbit": -0.01}}]}], "notes": ["In ωB97M-V the lowest dissociative ionisation here is e⁻ + HfCpBr2 → HfCpBr⁺ + Br + 2 e⁻, at 10.97 eV. It's the lowest in the other methods too.", "In ωB97M-V the lowest dissociative attachment here is e⁻ + HfCpBr2 → HfCpBr + Br⁻, at 1.21 eV. It's the lowest in the other methods too."]}, "structures": [{"species": "HfCpBr2", "spin": "doublet", "⟨S²⟩_in_ωB97M-V": 0.75, "in_ωB97X-D3(BJ)": {"parts": [{"part": "Hf", "count": 1, "Hirshfeld_charge_e": 0.42, "Hirshfeld_spin": 0.84}, {"part": "Cp", "count": 1, "distances_Å": {"Hf–C": [2.427, 2.439, 2.44, 2.485, 2.486]}, "Hirshfeld_charge_e": 0.02, "Hirshfeld_spin": 0.13}, {"part": "Br", "count": 2, "distances_Å": {"Hf–Br": 2.502}, "Hirshfeld_charge_e": -0.22, "Hirshfeld_spin": 0.01}], "angles_degrees": {"Br–Hf–Br": [116], "Br–Hf–Cp": [120, 124]}, "zero_point_energy_eV": 2.352, "atoms_Å": "Hf 0.000 0.000 0.000; C -0.660 -0.304 -2.315; C 0.153 0.864 -2.276; C -0.559 1.860 -1.552; C -1.788 1.307 -1.128; C -1.853 -0.039 -1.584; H -0.399 -1.248 -2.793; H 1.126 0.990 -2.752; H -0.199 2.864 -1.324; H -2.537 1.811 -0.518; H -2.686 -0.727 -1.438; Br 0.067 1.416 2.061; Br 1.072 -2.250 0.170"}}, {"species": "HfCpBr2⁺", "spin": "singlet", "spins_relaxed": ["singlet", "triplet"], "starts_relaxed": {"by the learned potential": 44, "by DFT": 4}, "in_ωB97X-D3(BJ)": {"parts": [{"part": "Hf", "count": 1, "Hirshfeld_charge_e": 0.8}, {"part": "Cp", "count": 1, "distances_Å": {"Hf–C": [2.419, 2.425, 2.43, 2.445, 2.447]}, "Hirshfeld_charge_e": 0.32}, {"part": "Br", "count": 2, "distances_Å": {"Hf–Br": 2.438}, "Hirshfeld_charge_e": -0.06}], "angles_degrees": {"Br–Hf–Br": [116], "Br–Hf–Cp": [121, 122]}, "zero_point_energy_eV": 2.364, "atoms_Å": "Hf 0.000 0.000 0.000; C -0.402 1.963 -1.367; C 0.761 2.247 -0.591; C 1.775 1.338 -0.981; C 1.245 0.501 -2.013; C -0.090 0.908 -2.270; H -1.355 2.496 -1.312; H 0.850 3.013 0.181; H 2.783 1.286 -0.564; H 1.781 -0.297 -2.532; H -0.766 0.464 -3.003; Br 0.762 0.110 2.313; Br -1.206 -2.022 -0.631"}}, {"species": "HfCpBr2⁻", "spin": "singlet", "spins_relaxed": ["singlet", "triplet"], "electronic_energies_of_other_low_spins_over_this_one_eV": {"triplet": {"ωB97M-V": 0.07, "PBE0-D3(BJ)": -0.08, "r²SCAN-D4": -0.1, "B2GP-PLYP-D3(BJ)": 0.15}}, "starts_relaxed": {"by the learned potential": 44, "by DFT": 4}, "in_ωB97X-D3(BJ)": {"parts": [{"part": "Hf", "count": 1, "Hirshfeld_charge_e": 0.17}, {"part": "Cp", "count": 1, "distances_Å": {"Hf–C": [2.295, 2.359, 2.365, 2.53, 2.533]}, "Hirshfeld_charge_e": -0.49}, {"part": "Br", "count": 1, "distances_Å": {"Hf–Br": 2.569}, "Hirshfeld_charge_e": -0.34}, {"part": "Br", "count": 1, "distances_Å": {"Hf–Br": 2.579}, "Hirshfeld_charge_e": -0.34}], "angles_degrees": {"Br–Hf–Br": [116], "Br–Hf–Cp": [116, 128]}, "zero_point_energy_eV": 2.283, "atoms_Å": "Hf 0.000 0.000 0.000; C -1.580 -0.669 -1.864; C -0.292 -0.978 -2.315; C 0.524 0.200 -2.292; C -0.356 1.279 -1.872; C -1.653 0.721 -1.530; H -2.371 -1.399 -1.681; H 0.069 -1.984 -2.538; H 1.515 0.293 -2.735; H -0.072 2.328 -1.778; H -2.565 1.269 -1.299; Br 0.945 1.893 1.457; Br -0.128 -2.318 1.124"}}], "notes_on_the_results": {"doubts": ["The methods disagree on the spin of HfCpBr2⁻: the triplet is lower in PBE0-D3(BJ) and r²SCAN-D4, by up to 0.10 eV. The relaxed HfCpBr2⁻ is taken as the singlet in every method.", "In ωB97M-V, HfBr2 is a mixture of spins (⟨S²⟩ is 0.19, against 0.00 for a pure singlet), and no energy is corrected for that.", "The methods disagree on the spin of HfCpBr: the triplet is lower in r²SCAN-D4, by up to 0.04 eV. The relaxed HfCpBr is taken as the singlet in every method.", "In ωB97M-V, HfCpBr is a mixture of spins (⟨S²⟩ is 0.48, against 0.00 for a pure singlet), and no energy is corrected for that."]}, "run_times": ["ωB97X-D3(BJ) relaxations of a neutral species, with its vibrations, and its single points in four functionals and with spin–orbit coupling, and its ions at that structure, its Hartree–Fock orbitals and its dipole in small fields, in PySCF, 2 runs (12 to 13 atoms): 2,232 to 3,982 s each on 8 vCPUs (AMD EPYC).", "CCSD(T) in a quadruple-zeta basis, in PySCF, 6 runs (13 atoms): 900 to 13,835 s each on 32 vCPUs (AMD EPYC, Intel Xeon).", "search over the ions' shapes, conformers and spins, with the learned potential OrbMol-v2, 4 runs (3 to 13 atoms): 13 to 98 s each on 4 vCPUs (AMD EPYC).", "ωB97X-D3(BJ) relaxations of a cation, with its vibrations, and its single points in four functionals and with spin–orbit coupling, in PySCF, 2 runs (12 to 13 atoms): 1,101 to 2,318 s each on 8 vCPUs (AMD EPYC).", "ωB97X-D3(BJ) relaxations of an anion, with its vibrations, and its single points in four functionals and with spin–orbit coupling, in PySCF, 2 runs (12 to 13 atoms): 2,389 to 4,323 s each on 8 vCPUs (AMD EPYC).", "ωB97X-D3(BJ) relaxations of a neutral species, with its vibrations, and its single points in four functionals and with spin–orbit coupling, and its ions at that structure, its Hartree–Fock orbitals and its dipole in small fields, in PySCF, 3 runs (1 to 10 atoms): 18 to 837 s each on 4 vCPUs (AMD EPYC).", "CCSD(T) in a quadruple-zeta basis, in PySCF, 6 runs (3 to 10 atoms): 145 to 815 s each on 8 vCPUs (AMD EPYC, Intel Xeon).", "ωB97X-D3(BJ) relaxations of a cation, with its vibrations, and its single points in four functionals and with spin–orbit coupling, in PySCF, 3 runs (1 to 10 atoms): 17 to 650 s each on 4 vCPUs (AMD EPYC).", "ωB97X-D3(BJ) relaxations of an anion, with its vibrations, and its single points in four functionals and with spin–orbit coupling, in PySCF, 3 runs (1 to 10 atoms): 22 to 735 s each on 4 vCPUs (AMD EPYC).", "search over shapes, conformers and spins, with the learned potential OrbMol-v2 (12 atoms): 42 s on 4 vCPUs (AMD EPYC).", "CCSD(T) in a quadruple-zeta basis, in PySCF, 6 runs (12 atoms): 3,747 to 5,775 s each on 16 vCPUs (AMD EPYC, Intel Xeon).", "CCSD(T) in a quadruple-zeta basis, in PySCF, 3 runs (1 atoms): 13 to 16 s each on 4 vCPUs (AMD EPYC)."]}